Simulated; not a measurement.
{"formula": "Sr3PdP4", "space_group": "Immm", "property": "plasma frequency and Fermi velocity", "method": {"name": "r²SCAN", "program": "The DFT code and BoltzTraP2 26.3.1", "known_error": "In our tests on 28 metals, its plasma frequencies missed the measured ones by 13% in the median and were mostly too high, most of all in the magnets Fe and FeSn, at 1.7 and 2.6 times the measured."}, "notes": ["BoltzTraP2 interpolated the bands from 3585 irreducible k-points. The sums over the Fermi surface are at 300 K, without spin–orbit coupling. The plasma frequency is Drude's, unscreened. All electrons are taken to have one mean free path λ, which isn't calculated. Correlations that make electrons heavier are left out."], "values": {"plasma_frequency_eV": 1.54, "rms_fermi_velocity_1e5_m_per_s": 3.52, "resistivity_times_mean_free_path_1e-16_ohm_m2": 79.5, "lowest_plasma_frequency_eV": 0.8, "highest_plasma_frequency_eV": 2.17, "resistivity_times_mean_free_path_along_best_axis_1e-16_ohm_m2": 46.0, "resistivity_times_mean_free_path_along_worst_axis_1e-16_ohm_m2": 233}, "structure": {"cell": {"a": 4.677, "b": 5.513, "c": 15.255}, "sites": [["Sr", "2a", 0, 0, 0], ["Sr", "4j", 0.5, 0, 0.31], ["Pd", "2c", 0.5, 0.5, 0], ["P", "8l", 0, 0.2967, 0.382]], "relaxed_in": "r²SCAN", "starting_structure": "a calculated one from the Alexandria database"}, "ground_state": {"method": "r²SCAN", "program": "dft", "energy_above_hull_meV_per_atom": 38, "magnetic_order": "none"}, "notes_on_the_results": {"notes": ["The plasma frequency is 2.17 eV along b, 1.32 along a and 0.80 along c, with a root mean square of 1.54. On their own k-mesh, these sums have 0.18 states per eV and atom at the Fermi level.", "The resistivity times λ is 46.0 × 10⁻¹⁶ Ω m² along b, 85.4 along a and 233 along c, with a harmonic mean of 79.5."]}, "run_times": {"this_property": ["r²SCAN single point with band energies (8 atoms, 240 k-points, bands at 80 k-points): 21 s on 4 vCPUs (AMD EPYC).", "r²SCAN single point with band energies, 9 runs (8 atoms, 240 k-points): from 8 s (bands at 192 k-points) to 21 s (bands at 1,331 k-points) on 16 vCPUs (AMD EPYC), summing to 1.8 min.", "BoltzTraP2, band interpolation and Boltzmann transport, 4 runs (8 atoms, 2 bands): from 2 s (80 irreducible k-points) to 10 s (1,331 irreducible k-points) on 4 vCPUs (AMD EPYC), summing to 18 s.", "BoltzTraP2, band interpolation and Boltzmann transport (8 atoms, 2 bands, 3,585 irreducible k-points): 37 s on 32 vCPUs (AMD EPYC).", "Together these used 51 vCPU-minutes."]}}